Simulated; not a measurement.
{"formula": "TaMn2Pt3", "space_group": "P4/mmm", "property": "magnetic moments under pressure", "method": {"name": "r²SCAN, from cells of slightly less and more volume with the shape and atoms relaxed, at 0 K", "program": "dft", "known_error": "In our tests of r²SCAN on three strongly magnetic metals, the net moment's fall with pressure was within 12% of the measured one in two of them, but three times too small in YFe₂, and in 29 crystals whose d ln m/d ln V was 1 or more, another meta-GGA found no magnetic order in half, and typically differed by a factor of two in the rest."}, "notes": ["r²SCAN can give V, Cr or Mn moments that are too large, or that the real metal lacks, and may then make it far too soft. In one test, on ten metals in which a third or more of the atoms were of those elements and had at least 1 μB, three bulk moduli were 24 to 43% below the measured ones, and the rest within 18%.", "The values leave out spin–orbit coupling.", "The remaining notes are on the crystal's structure and ground state.", "r²SCAN can give a metal moments that are too large, or that the real one lacks, and can choose the wrong order.", "r²SCAN's large moments on Mn made several metals' volumes over 5% too large in our tests."], "values": {"log_moment_slope_with_log_volume": 0.49, "hydrostatic_bulk_modulus_GPa": 199}, "structure": {"cell": {"a": 2.826, "c": 11.428}, "sites": [["Ta", "1a", 0, 0, 0], ["Mn", "2g", 0, 0, 0.3394], ["Pt", "1d", 0.5, 0.5, 0.5], ["Pt", "2h", 0.5, 0.5, 0.1733]], "relaxed_in": "r²SCAN", "starting_structure": "a calculated one from the Alexandria database"}, "ground_state": {"method": "r²SCAN", "program": "dft", "energy_above_hull_meV_per_atom": 6, "magnetic_order": "antiferromagnetic"}, "notes_on_the_results": {"notes": ["With 2% less and more volume (steps of 0.02 in ln V), and the shape and atoms relaxed, in the same magnetic order, the pressure changes by +4.18 and −3.77 GPa, which is a bulk modulus of 199 GPa. Each 1% of volume changes a by 0.36% and c by 0.28%.", "The integral of the spin density's size, which is 1.48 μB per atom, changes by −0.99% when squeezed and by +0.95% when stretched, so d ln m/d ln V is 0.49."]}, "run_times": {"this_property": ["r²SCAN relaxation in a fixed cell, 5 runs (12 atoms, 486 k-points, spin-polarised): from 24 s (1 step) to 58 s (3 steps) on 16 vCPUs (Intel Xeon), summing to 3.5 min."]}}